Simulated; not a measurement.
{"formula": "Sr2NbWO6", "space_group": "Fm-3m", "property": "effective masses", "method": {"name": "r²SCAN+U without spin–orbit coupling or phonons, as the bare bands' conductivity masses, averaged over each edge's carriers at 300 K", "program": "The DFT code and BoltzTraP2 26.3.1", "known_error": "We have no test on magnets, whose masses depend strongly on the functional and the U."}, "notes": ["The distance to the next band is the least at one k-point, among the states within 0.1 eV of the edge.", "The masses are averaged over magnetic domains.", "Spin–orbit coupling on its heavy atoms can change the masses markedly.", "The moments are held in their order, which a real crystal may have lost at 300 K. Another order, even of nearly the same energy, can halve or double a heavy mass.", "These masses can depend strongly on the U, and with the same U two codes differed by a quarter in one of our tests. Real carriers in such a crystal may hop as small polarons, which are left out.", "The remaining notes are on the crystal's structure and ground state.", "The gap in r²SCAN+U may be too narrow, but a U on Mo or W can also open a gap in a crystal that is really a metal.", "The magnetic orders were compared without spin–orbit coupling, which is strong on W, and can change which is lowest.", "r²SCAN+U can choose the wrong magnetic order, or give one to a crystal that really has none."], "caution": "Some of these results are doubtful; see the notes after them.", "structure": {"cell": {"a": 8.089}, "sites": [["Sr", "8c", 0.25, 0.25, 0.25], ["Nb", "4a", 0, 0, 0], ["W", "4b", 0.5, 0.5, 0.5], ["O", "24e", 0.2448, 0, 0]], "relaxed_in": "r²SCAN+U (U = 3 eV on W)", "starting_structure": "a calculated one from the Materials Project"}, "values": {"electron_mass_mₑ": 0.67, "electron_density_of_states_mass_mₑ": 1.5, "effective_density_of_conduction_states_at_300_K_per_cm3": 4.7e+19, "distance_to_the_next_conduction_band_of_its_spin_eV": 0.74, "hole_mass_mₑ": 1.4, "hole_density_of_states_mass_mₑ": 2.9, "effective_density_of_valence_states_at_300_K_per_cm3": 1.2e+20, "distance_to_the_next_valence_band_of_its_spin_eV": 0.5}, "ground_state": {"method": "r²SCAN+U", "program": "dft", "energy_above_hull_meV_per_atom": 69, "magnetic_order": "antiferromagnetic"}, "notes_on_the_results": {"notes": ["HSE06 leaves no gap, so the real crystal may be a semimetal without these band edges.", "The magnetic cell is twice as large as the crystal's primitive cell. That folds the bands, so the next band can be the same one, brought from another wavevector.", "The remaining notes are on the crystal's structure and ground state.", "The lowest calculated mixture of competing phases rests on the fitted energy of W, with which that metal's compounds are usually off by 0.1 eV for each of its atoms, and seldom by over 0.3. Alloys and other metal-rich compounds of W are left out in r²SCAN+U, and one of them might lower the mixture."]}, "run_times": {"this_property": ["r²SCAN+U single point with band energies, 6 runs (20 atoms, 150 k-points, spin-polarised): from 12 s (bands at 1 k-point) to 44 s (bands at 320 k-points) on 16 vCPUs (AMD EPYC), summing to 2.7 min.", "BoltzTraP2, band interpolation and Boltzmann transport (20 atoms, 6 bands, 417 irreducible k-points): 5 s on 4 vCPUs (AMD EPYC).", "Together these used 44 vCPU-minutes."]}}